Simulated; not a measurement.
{"title": "Selective deposition: MoF₆ [molybdenum hexafluoride] on a layer of the inhibitor SiMe₂(NMe₂)₂ [bis(dimethylamino)dimethylsilane] on bare TiN(100)", "layer": {"each_molecule_binds_by": "SiMe₂(NMe₂)₂ → SiC₄H₁₂N* + C₂H₆N*", "molecules_in_the_full_cell": 2, "molecules_per_nm2": 1.1, "note": "The layer is taken as given here, whether or not it would form and last at a process's temperature."}, "notation": "A star marks what is bound to the surface, and an inhibitor's group is written as its formula in square brackets.", "series": [{"series": "Selective deposition: MoF₆ [molybdenum hexafluoride] on a layer of SiMe₂(NMe₂)₂ [bis(dimethylamino)dimethylsilane] on each surface", "what_changes": "the surface"}, {"series": "Selective deposition: each precursor on a layer of SiMe₂(NMe₂)₂ [bis(dimethylamino)dimethylsilane] on bare TiN(100)", "what_changes": "the precursor"}, {"series": "Selective deposition: MoF₆ [molybdenum hexafluoride] on a layer of each inhibitor on bare TiN(100)", "what_changes": "the inhibitor"}], "method": {"slab": "The slab was cut from the bulk crystal, with 4 atomic layers. The lowest 2 are held at the bulk's places. Its pattern was then repeated in a wider cell. Learned potentials proposed the layer's packing. For this record DFT relaxed all but the 80 held atoms of the slab's 214 (Ti₈₀Si₂C₁₂H₃₆N₈₄), in a periodic cell of 13.36 by 13.36 Å at 90° (1.78 nm²) that is 22.5 Å high. Those atoms and that height are the full layer's.", "dft": "Plane-wave PAW DFT, with a cutoff of 570 eV (around which the plane waves fade out), a 2×2 mesh of k-points shifted from Γ by 0.5 and 0.5 of a step, Gaussian smearing of 0.2 eV and a dipole correction. Each gas is one molecule in a box, at the same cutoff. Structures were converged on r²SCAN+rVV10's own forces, to 0.05 eV/Å, or at worst 0.1, unless a doubt says otherwise, by our optimiser, in which a learned potential only chooses the next point. Each energy is then a single point with a search for lower electronic states, magnetic ones included. The values in optB88-vdW and rev-vdW-DF2 are such single points on r²SCAN+rVV10's structures, and not those methods' own minima or saddles.", "search": "The structures were proposed by the potential PET-MAD (PET-MAD-S 1.6, learned from r²SCAN without spin), with D3(BJ) added. For binding, the whole precursor was dropped on the layer from up to 28 starts, and the lowest were briefly annealed with the layer. A reaction's own start counts as bound too, unless the potential's way in to it has a hump that would hinder it. A lower start behind such a hump is noted, or listed as a reaction if it binds by over 1.8 eV. Each search's energies count from the lowest, in DFT, of a few forms of the layer alone, among them any lower one that it had itself made. These reactions were searched, unless a note says otherwise: the sort that is fastest on the clean face and up to two others, at the roomiest places that the layer leaves, and the likeliest of a few sorts of attack on the inhibitor. For each, the precursor was lowered into the layer from up to 28 starts, held with its bonds half made, and annealed. The lowest structures were climbed to saddles, or scanned along those bonds. Where the top was low, the precursor was also drawn back out by stages, to look for a higher point on its way in. DFT then converged the best path's top and its products, but didn't follow the path between them. A saddle has a negative curvature in DFT along the reacting bonds, and may have soft unstable motions besides. Where none was reached, the top is a structure that springs held, without the springs' energy, which can lie above or below the true saddle. Where the way in has a top too, the values are for the one whose free energy at 500 K is estimated to be higher, and each rate takes whichever is higher by its own method and temperature. A second learned potential also annealed some of the best structures, and its structure is used where DFT found that clearly lower. A lower pose or path, or another reaction altogether, may exist.", "warnings": "The optimiser's points go through the program's interface for dynamics, which can warn of a trajectory's energy whenever the search jumps to an unrelated structure. A real change of electronic state at a given structure shows against its single point, and is then listed as a doubt.", "states": "All of these are r²SCAN+rVV10's, unless a key names another method. An atom's number is its place in the cell, and a bonded neighbour is any atom within about 1.3 times the sum of the covalent radii, which at a saddle can be a mere contact. Energies count from the surface before the step, with any arriving gas far away. Atoms' moments are Hirshfeld's. The dipole is the whole cell's, and is positive where its positive end is on top. The room above a site is the mean distance to the inhibitors' nearest heavy atom from points 1.5, 3 and 4.5 Å above it, each counted up to 6 Å. Positions are those of the precursor and the atoms that hold it, with the vacuum along +z.", "rates": "Rates are by transition-state theory, from each named method's energies on r²SCAN+rVV10's structures, with a value for each temperature. The spread is the range of the methods' logarithms. rev-vdW-DF2 and optB88-vdW are close kin, so their agreement shows little. Gases are ideal, with their translation, rigid rotation, symmetry number and spin. Vibrations from the clean face are r²SCAN+rVV10's harmonic ones for the same sort of state without the inhibitor, so they leave out any entropy that crowding takes. Estimated vibrations come from a rule of ours, which turns a gas's rigid motions into soft vibrations and is fitted to calculated ones, so their prefactors are only typical ones. On 919 calculated states, most of them outside that fit, it misses the free energy's thermal part by 12% on average (about 13-fold in a rate at 280 °C), and by far more with bulky ligands, so it's shifted to match a like calculated state where there is one. Every site is taken to cover 0.2 nm², to match the calculated one, to ignore its neighbours and to trap each molecule that strikes it while it's empty. Desorption follows from that by detailed balance. “At once” marks a constant over kT/h, about 10¹³ s⁻¹, where this theory fails and no spread is given. A reaction's rate is how fast an unreacted site is converted for good, if that were its only reaction. A product can fall back until its by-product leaves, or until a further step uses it up, which is assumed to take a second. Only the time that a site spends unreacted is counted, unless a reaction's note says otherwise, so a rate can exceed that step's. The rate includes the wait for a molecule, so it can't exceed the collisions, and methods that all reach that limit may still differ on the barrier. Tunnelling, other conformers and a weakly bound molecule's free gliding are left out, so the spread isn't the whole error. These are single steps on an ideal face, and not rates of growth. An unbonded top on the way in has a loose molecule's estimate, plus 0.14 eV at 500 K, which is the mean excess of six such tops' own vibrations on oxides."}, "known_errors": ["This method's transition states missed our check against measurements: r²SCAN+rVV10 put 18 of 19, mostly of small molecules on silicon and metals, lower against the gas than experiments do, and was off by 0.38 eV on average (76% of their mean size, or 3.7 decades in a rate at 250 °C), and rev-vdW-DF2 by 0.30 eV (59%). A second check judged r²SCAN+rVV10's mean errors by pass marks that we fixed beforehand. Its measurements are mostly of small molecules, and its desorptions mostly of weakly bound ones, near 200 K. The 55 free-energy barriers to desorption from metals were 22% off, mostly too high, which passes, but is no better than guessing one value for all (rev-vdW-DF2 was 30% off, mostly too low, and misses). Without Au and Ag r²SCAN+rVV10's error is 32%, which would miss. The 31 on bare oxides and graphite were 18% off, which passes (rev-vdW-DF2 was 29% off, and misses). The 20 prefactors of desorption were 1.5 decades off, mostly too high, which only just passes, but is no better than guessing one value for all. The 16 free-energy barriers to a first reaction on metals were 26% off, mostly too low, which misses (rev-vdW-DF2 was 26% off, mostly too low, and misses). The 14 free-energy barriers to a layer's decomposition on metals were 51% off, mostly too high, which misses, and is no better than guessing one value for all (rev-vdW-DF2 was 50% off, and misses). The worst was four times too high, in a perfect layer that left its fragments no free site, and 3 more layers gave no value. The 10 chances that a precursor reacts at a collision were 4.2 decades off, too high in 8, which misses, and is no better than guessing one value for all (rev-vdW-DF2 was 4.0 decades off, too high in 8, and misses). About half of those references are our estimates from the dose that saturates a face, whereas the calculation is for its best site. The 12 chances that H₂ or CH₄ reacts at a collision with a metal were 1.6 decades off, too high in 12, which passes (rev-vdW-DF2 was 1.0 decades off, too high in 10, and passes). The 43 full layers' densities were 27% off, which misses. On metals the outcome was right for 42 of 43 molecules that react on heating, and 18 of 27 that leave whole, which misses. Another 5 of its slowest cases hadn't ended. No rate was checked for a precursor of Mo, Ru or Hf, on a native oxide, or for any precursor on a layer.", "The layer is one packing in a small periodic cell, on an ideal slab, and a missing molecule repeats in every cell. A real layer has a range of gaps, and boundaries and dirt, and can spread aside to make room. A co-reactant can also change it, as by hydrolysing a silane's remaining ligands. So these numbers don't say whether a real film grows. No barrier in a layer has been checked against a measurement.", "Forty cases on layers were searched again, from another seed and with twice the effort. In r²SCAN+rVV10, 76 bound states moved by 0.06 eV on average (5% of the binding), and three were lower by 0.2 to 0.9 eV. 126 reactions' tops moved by 0.15 eV (13% of their mean distance from the gas's level): 12 were lower by 0.2 to 1.3 eV, and 14 higher by 0.2 to 1.0. So the fastest rate at 250 °C moved over a hundredfold on 17 of 75 faces. Both searches share their potentials and their rules for sites, and can miss the same path.", "Outside the rates, energies are electronic ones, extrapolated to no smearing, with no zero-point, thermal or entropy terms and no spin–orbit coupling. They hold for this slab and coverage, and the slab's size wasn't varied for this case.", "These are calculated steps on ideal slabs, and no forecast of whether or where a film grows, even where the methods agree. A rule that we built on such steps called 22 of 50 published cases of selective deposition rightly (44%), where always saying “no selectivity” gets 25."], "on_the_full_layer": {"doubts": ["Some of these results are doubtful; see the notes after them."], "the_layer_alone": {"room_above_the_roomiest_site_Å": 3.4, "work_function_eV": 2.38, "dipole_e_Å": 0.15}, "binding": {"doubts": ["Some of these results are doubtful; see the notes after them."], "value": {"quantity": "adsorption energy of the whole precursor, which is negative where it binds", "eV": {"r²SCAN+rVV10": -5.52, "optB88-vdW": -4.56, "rev-vdW-DF2": -4.11}, "agreement": "The slab's 3 methods with dispersion agree on the sign, and span 1.41 eV, or 26% of r²SCAN+rVV10's value."}, "held_by": "bonding of its F to the face's Ti and bonding of its Mo to the face's N", "shortest_distances_Å": {"its F to the face's Ti": 2.0}, "height_of_its_Mo_above_the_undisturbed_layer's_highest_heavy_atom_Å": -0.5, "bader_charge_of_the_bound_molecule_e": -1.78, "notes": ["optB88-vdW's values are less sure, since the program warned of the bound precursor and the layer alone (density in vacuum).", "rev-vdW-DF2's values are less sure, since the program warned of the bound precursor and the layer alone (density in vacuum)."], "notes_on_the_results": {"doubts": ["The program warned of the electronic state or energy of the bound precursor (density in vacuum)."]}}, "reactions": [{"sort": "scission of its Mo–F bond", "equation": "MoF₆ → MoF₅* + F*"}], "not_searched": ["No further reaction was searched, since in the learned potential the precursor reacts freely with the face itself."], "note_on_the_rates": "The bound precursor hardly leaves at these temperatures, so its metal is taken up however slowly it then reacts.", "rates": {"celsius": [250, 400, 550], "gas_pressure_Pa": 10, "log10_collisions_with_a_site_per_second": [4.2, 4.1, 4.1], "the_whole_molecule": {"vibrations": "estimated", "entropy_of_adsorption_J_per_mol_K_at_400_C_and_1_bar": -189, "desorption": {"log10_prefactor_per_second_at_400_C": 17.8, "arrhenius_activation_energy_eV_at_400_C": {"r²SCAN+rVV10": 5.45, "rev-vdW-DF2": 4.04, "optB88-vdW": 4.49}, "log10_rate_constant_per_second": {"r²SCAN+rVV10": [-34.8, -23.0, -15.6], "rev-vdW-DF2": [-21.2, -12.5, -7.0], "optB88-vdW": [-25.5, -15.9, -9.7], "spread": [13.6, 10.5, 8.6]}}, "log10_share_of_sites_taken_if_it_did_not_react": {"r²SCAN+rVV10": [0.0, 0.0, 0.0], "rev-vdW-DF2": [0.0, 0.0, 0.0], "optB88-vdW": [0.0, 0.0, 0.0], "spread": [0.0, 0.0, 0.0]}}, "reactions": [{"equation": "MoF₆ → MoF₅* + F*"}]}, "notes_on_the_results": {"doubts": ["The program warned of the electronic state or energy of the layer alone (density in vacuum)."]}}, "on_the_layer_with_one_molecule_missing": {"the_layer_alone": {"room_above_the_roomiest_site_Å": 6.0, "work_function_eV": 2.55, "dipole_e_Å": -0.01}, "binding": {"value": {"quantity": "adsorption energy of the whole precursor, which is negative where it binds", "eV": {"r²SCAN+rVV10": -5.85, "optB88-vdW": -4.9, "rev-vdW-DF2": -4.5}, "agreement": "The slab's 3 methods with dispersion agree on the sign, and span 1.35 eV, or 23% of r²SCAN+rVV10's value."}, "held_by": "bonding of its F to the face's Ti and bonding of its Mo to the face's N", "shortest_distances_Å": {"its F to the face's Ti": 2.0}, "height_of_its_Mo_above_the_undisturbed_layer's_highest_heavy_atom_Å": -0.5, "bader_charge_of_the_bound_molecule_e": -1.71}, "reactions": [{"sort": "scission of its Mo–F bond", "equation": "MoF₆ → MoF₅* + F*"}, {"sort": "the whole precursor's entry between the inhibitors, to bind there", "equation": "MoF₆ → MoF₆*, between the inhibitors"}], "not_searched": ["No further reaction was searched, since in the learned potential the precursor reacts freely with the face itself."], "note_on_the_rates": "The bound precursor hardly leaves at these temperatures, so its metal is taken up however slowly it then reacts.", "rates": {"celsius": [250, 400, 550], "gas_pressure_Pa": 10, "log10_collisions_with_a_site_per_second": [4.2, 4.1, 4.1], "the_whole_molecule": {"vibrations": "estimated", "entropy_of_adsorption_J_per_mol_K_at_400_C_and_1_bar": -189, "desorption": {"log10_prefactor_per_second_at_400_C": 17.8, "arrhenius_activation_energy_eV_at_400_C": {"r²SCAN+rVV10": 5.79, "rev-vdW-DF2": 4.43, "optB88-vdW": 4.83}, "log10_rate_constant_per_second": {"r²SCAN+rVV10": [-38.0, -25.5, -17.7], "rev-vdW-DF2": [-24.9, -15.4, -9.4], "optB88-vdW": [-28.8, -18.4, -11.8], "spread": [13.1, 10.1, 8.3]}}, "log10_share_of_sites_taken_if_it_did_not_react": {"r²SCAN+rVV10": [0.0, 0.0, 0.0], "rev-vdW-DF2": [0.0, 0.0, 0.0], "optB88-vdW": [0.0, 0.0, 0.0], "spread": [0.0, 0.0, 0.0]}}, "reactions": [{"equation": "MoF₆ → MoF₅* + F*"}, {"equation": "MoF₆ → MoF₆*, between the inhibitors"}]}}, "run_times": ["annealing of the layer with the learned potential PET-MAD and D3(BJ), 2 runs (187 to 214 atoms): 506 to 671 s each on 16 vCPUs (AMD EPYC).", "search for the precursor's poses on the layer with the learned potential PET-MAD and D3(BJ), 2 runs (194 to 221 atoms): 811 to 887 s each on 16 vCPUs (Intel Xeon).", "search for the precursor's reaction in the layer with the learned potential PET-MAD and D3(BJ), 2 runs (194 to 221 atoms): 2,574 to 2,621 s each on 16 vCPUs (AMD EPYC).", "r²SCAN+rVV10 relaxation of a molecule in the DFT code, with the learned potential PET-MAD choosing the steps (7 atoms): 32 s on 8 vCPUs (AMD EPYC).", "r²SCAN+rVV10 single point of a molecule in the DFT code, with a search for lower electronic states (7 atoms): 32 s on 8 vCPUs (AMD EPYC).", "r²SCAN+rVV10 relaxation, with the learned potential PET-MAD choosing the steps, 7 runs (187 to 221 atoms): 97 to 2,585 s each on 16 vCPUs (AMD EPYC, Intel Xeon).", "anneals by molecular dynamics, and relaxations with a learned potential, and not DFT, 4 runs (194 to 221 atoms): 86 to 183 s each on one shared H100.", "r²SCAN+rVV10 single point, with a search for lower electronic states, 6 runs (187 to 221 atoms): 1,030 to 5,765 s each on 16 vCPUs (AMD EPYC, Intel Xeon).", "r²SCAN+rVV10 relaxation, with the learned potential PET-MAD choosing the steps, 4 runs (194 to 221 atoms): 801 to 1,343 s each on 32 vCPUs (AMD EPYC, Intel Xeon).", "r²SCAN+rVV10 single point, with a search for lower electronic states, 10 runs (194 to 221 atoms): 518 to 5,527 s each on 32 vCPUs (AMD EPYC, Intel Xeon).", "r²SCAN+rVV10 search for a saddle in the DFT code, with the learned potential PET-MAD choosing the steps, 2 runs (194 to 221 atoms): 1,425 to 4,214 s each on 16 vCPUs (Intel Xeon).", "r²SCAN+rVV10 search for a saddle in the DFT code, with the learned potential PET-MAD choosing the steps (221 atoms): 8,746 s on 32 vCPUs (Intel Xeon).", "rev-vdW-DF2 single point, with a search for lower electronic states, 2 runs (187 to 214 atoms): 698 to 899 s each on 16 vCPUs (AMD EPYC, Intel Xeon).", "optB88-vdW single point, with a search for lower electronic states, 2 runs (187 to 214 atoms): 464 to 662 s each on 16 vCPUs (AMD EPYC).", "rev-vdW-DF2 single point of a molecule in the DFT code, with a search for lower electronic states (7 atoms): 16 s on 8 vCPUs (AMD EPYC).", "optB88-vdW single point of a molecule in the DFT code, with a search for lower electronic states (7 atoms): 19 s on 8 vCPUs (AMD EPYC).", "rev-vdW-DF2 single point, with a search for lower electronic states, 8 runs (194 to 221 atoms): 246 to 762 s each on 32 vCPUs (AMD EPYC, Intel Xeon).", "optB88-vdW single point, with a search for lower electronic states, 8 runs (194 to 221 atoms): 222 to 1,206 s each on 32 vCPUs (AMD EPYC, Intel Xeon).", "a run of the DFT code that needed more memory, 8 runs (194 atoms): 304 to 2,671 s each on 16 vCPUs (AMD EPYC, Intel Xeon).", "r²SCAN+rVV10 held relaxation, with the learned potential PET-MAD choosing the steps (194 atoms): 1,002 s on 16 vCPUs (Intel Xeon).", "r²SCAN+rVV10 held relaxation, with the learned potential PET-MAD choosing the steps (194 atoms): 1,512 s on 32 vCPUs (Intel Xeon)."]}